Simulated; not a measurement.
{"material": "amorphous Si₀.₆Zn₀.₄O₁.₆ on 4H-SiC", "family": "amorphous insulators on GaN and silicon carbide", "design": {"channel": "4H-SiC", "host": "Si", "guest": "Zn", "share": 0.4, "nitrogen": 0}, "what": "one cell of amorphous Si₀.₆Zn₀.₄O₁.₆", "formula": "Zn19O75Si28", "method": "Quenched from the melt with the learned potential PET-MAD, which also gave the vibrations, and relaxed with its cell in r²SCAN (our DFT code). The gap with vibrations is from one snapshot, so its difference from the gap at rest is noisy. A gap is at Γ. It passes over one filled level for every 20 anions, and up to as many empty ones that are spread over fewer than ten atoms. The optical permittivity is from r²SCAN in VASP.", "check_against_measurements": {"summary": "Barriers for holes were compared with 18 photoemission values from three groups, mostly of simple oxides on GaN. A change of insulator within one group's values was 0.63 eV off, against 1.03 eV for predicting no change, but among the metal oxides alone it was hardly better than predicting no change. Barriers for electrons failed the same check (1.6 eV off, no better than no change), and oxynitrides, the interface's own dipole and the other properties are unchecked.", "properties": {"barrier for holes": {"bar": "missed, with an error in a change of 0.63 eV, where 0.5 was allowed and predicting no change gives 1.03", "least_change_taken_as_resolved": "0.65 eV"}}, "failed": {"barrier for electrons": "an error in a change of 1.63 eV, against a bar of 0.50 and 1.60 for predicting no change"}}, "known_limit": "Against 12 measured cases on GaN and SiC, ten of this method's conduction edges were within about 0.8 eV, as often high as low. MgO's was about 3 eV too low, and that of an oxide of Al and Ti 1.5 eV too high. So a change in the barrier for electrons between insulators was no better than predicting none.", "caveats": ["By our own rule, a cell is partly crystallised if its cations' strongest Bragg peak is over half a perfect crystal's. Glassy ones have 0.15 to 0.4 of it, and some lie between.", "The hybrid's gaps of these glasses can miss those of real films by about 2 eV either way. Silica's is 9.9 eV against a measured 8.9 (Afanas'ev and Stesmans, 2000), and MgO's barriers on GaN are 2.3 eV for holes and 0.1 for electrons, against a measured 1.2 and 2.8 (Supardan and colleagues, 2019)."], "quench_ps": 14.7, "partly_crystallised": false, "density_g_cm3": 2.89, "optical_permittivity_zz": 2.36, "gap_ev": {"r2scan": 3.486, "hse06": 4.752, "dielectric_dependent_pbe0": 7.268, "dielectric_dependent_pbe0_with_vibrations": 7.044}, "cations": {"Si": {"anions_around": 4.0, "median_bond_angstrom": 1.623}, "Zn": {"anions_around": 3.737, "median_bond_angstrom": 1.952}}, "largest_force_left_ev_angstrom": 0.055, "structure_from_learned_potential": {"lattice_angstrom": [[12.321, 0.0, 0.0], [0.0, 12.321, 0.0], [0.0, 0.0, 12.321]], "sites_fractional": [["Si", 0.4166, 0.6723, 0.0917], ["Si", 0.9183, 0.4672, 0.1033], ["O", 0.9641, 0.0012, 0.6074], ["Si", 0.5757, 0.2047, 0.4149], ["O", 0.9841, 0.2521, 0.2539], ["O", 0.6664, 0.2535, 0.7771], ["O", 0.111, 0.7763, 0.4756], ["Zn", 0.1881, 0.7385, 0.8239], ["Zn", 0.0899, 0.9395, 0.733], ["O", 0.0109, 0.138, 0.0675], ["Zn", 0.3153, 0.3712, 0.6824], ["O", 0.8604, 0.2121, 0.8629], ["Si", 0.2286, 0.8171, 0.4382], ["O", 0.2572, 0.4055, 0.818], ["O", 0.8361, 0.0137, 0.0693], ["O", 0.6178, 0.3276, 0.4061], ["Si", 0.0934, 0.4481, 0.5228], ["Zn", 0.9304, 0.737, 0.7182], ["O", 0.9105, 0.6074, 0.7895], ["Zn", 0.4677, 0.1004, 0.0999], ["O", 0.8352, 0.8663, 0.6975], ["O", 0.2068, 0.3975, 0.5591], ["O", 0.0636, 0.1789, 0.4272], ["O", 0.2778, 0.7503, 0.337], ["Zn", 0.3376, 0.4143, 0.4582], ["Zn", 0.2838, 0.5146, 0.9434], ["O", 0.043, 0.3931, 0.8471], ["O", 0.7089, 0.6526, 0.1723], ["Si", 0.6643, 0.7186, 0.0677], ["O", 0.8688, 0.2569, 0.4422], ["O", 0.217, 0.9116, 0.1927], ["Si", 0.187, 0.9974, 0.2858], ["Si", 0.0306, 0.2513, 0.1266], ["O", 0.3001, 0.2993, 0.3575], ["O", 0.0619, 0.0224, 0.273], ["Si", 0.0731, 0.5387, 0.2972], ["O", 0.3523, 0.1941, 0.0894], ["O", 0.4146, 0.5849, 0.997], ["Si", 0.155, 0.327, 0.848], ["Zn", 0.8947, 0.3647, 0.8904], ["O", 0.5892, 0.5149, 0.5107], ["O", 0.2911, 0.0745, 0.8356], ["O", 0.4761, 0.1802, 0.3271], ["Si", 0.4196, 0.1246, 0.5803], ["O", 0.7201, 0.9706, 0.2423], ["Si", 0.6912, 0.5217, 0.1992], ["O", 0.3987, 0.622, 0.2135], ["Zn", 0.794, 0.5843, 0.8872], ["O", 0.9873, 0.3871, 0.5663], ["O", 0.784, 0.076, 0.7188], ["O", 0.0772, 0.7909, 0.7333], ["O", 0.008, 0.6315, 0.3621], ["O", 0.8713, 0.0864, 0.3244], ["Si", 0.3049, 0.892, 0.0991], ["O", 0.3363, 0.1227, 0.4769], ["Si", 0.7164, 0.9744, 0.1113], ["O", 0.6116, 0.0414, 0.0685], ["O", 0.155, 0.2287, 0.757], ["O", 0.7659, 0.9375, 0.4472], ["Si", 0.2659, 0.2857, 0.0645], ["Si", 0.8823, 0.988, 0.7137], ["Si", 0.3276, 0.9538, 0.8781], ["O", 0.7792, 0.4269, 0.5147], ["Si", 0.3058, 0.626, 0.3041], ["O", 0.173, 0.6126, 0.9007], ["Zn", 0.8481, 0.8562, 0.5367], ["Si", 0.5217, 0.4936, 0.6229], ["O", 0.1583, 0.284, 0.1579], ["O", 0.531, 0.741, 0.0846], ["O", 0.1844, 0.0454, 0.6543], ["O", 0.9592, 0.3435, 0.0652], ["O", 0.5418, 0.3702, 0.909], ["O", 0.1946, 0.5704, 0.2606], ["O", 0.3149, 0.798, 0.5369], ["O", 0.0081, 0.5009, 0.1934], ["O", 0.3435, 0.567, 0.4166], ["O", 0.8411, 0.2711, 0.6559], ["O", 0.4299, 0.4026, 0.5862], ["O", 0.2123, 0.943, 0.4055], ["O", 0.0894, 0.4351, 0.3845], ["O", 0.4414, 0.0089, 0.6294], ["Si", 0.7538, 0.0248, 0.3567], ["O", 0.2814, 0.8655, 0.7878], ["Zn", 0.3471, 0.8973, 0.6513], ["Zn", 0.147, 0.2886, 0.326], ["Zn", 0.0318, 0.5596, 0.8709], ["O", 0.4181, 0.9503, 0.1283], ["O", 0.7535, 0.428, 0.8649], ["Zn", 0.5288, 0.8992, 0.0184], ["Zn", 0.0789, 0.0825, 0.5436], ["O", 0.0853, 0.5767, 0.5489], ["O", 0.5275, 0.1858, 0.5367], ["O", 0.9187, 0.7196, 0.5445], ["O", 0.5824, 0.4754, 0.1516], ["O", 0.32, 0.4034, 0.0547], ["O", 0.6964, 0.8499, 0.067], ["O", 0.345, 0.1982, 0.6688], ["O", 0.6703, 0.1209, 0.3873], ["O", 0.8001, 0.4583, 0.1551], ["Si", 0.7844, 0.203, 0.7546], ["Si", 0.6724, 0.4443, 0.4385], ["O", 0.5987, 0.4481, 0.717], ["O", 0.454, 0.9417, 0.8942], ["Zn", 0.4915, 0.4412, 0.0333], ["O", 0.4584, 0.6037, 0.6544], ["Si", 0.8674, 0.337, 0.5474], ["O", 0.7014, 0.5105, 0.3311], ["Si", 0.0255, 0.6775, 0.4858], ["Si", 0.3471, 0.1755, 0.3575], ["Zn", 0.9183, 0.0898, 0.9438], ["Si", 0.6371, 0.3768, 0.8237], ["O", 0.6884, 0.6664, 0.9546], ["O", 0.9222, 0.5343, 0.9935], ["O", 0.9626, 0.0013, 0.8197], ["O", 0.1828, 0.2658, 0.9615], ["O", 0.2663, 0.1045, 0.2816], ["Si", 0.2439, 0.1357, 0.7318], ["Zn", 0.38, 0.6567, 0.5417], ["O", 0.322, 0.7629, 0.0794], ["Zn", 0.9514, 0.0271, 0.1724], ["Si", 0.9465, 0.1877, 0.3644], ["O", 0.2528, 0.9358, 0.9859]]}, "structure_after_r2scan": {"lattice_angstrom": [[12.062, 0.096, -0.051], [0.096, 12.444, -0.023], [-0.051, -0.023, 12.36]], "sites_fractional": [["Si", 0.4186, 0.674, 0.0913], ["Si", 0.9201, 0.4659, 0.1041], ["O", 0.9571, 0.0023, 0.5988], ["Si", 0.5824, 0.2035, 0.4337], ["O", 0.9878, 0.2567, 0.2506], ["O", 0.6682, 0.2599, 0.7734], ["O", 0.1055, 0.7768, 0.4647], ["Zn", 0.1722, 0.7301, 0.8105], ["Zn", 0.0918, 0.9333, 0.7303], ["O", 0.0115, 0.1392, 0.064], ["Zn", 0.3178, 0.3679, 0.683], ["O", 0.8639, 0.2091, 0.859], ["Si", 0.2276, 0.8178, 0.4388], ["O", 0.2577, 0.4052, 0.8169], ["O", 0.8391, 0.0099, 0.0672], ["O", 0.6192, 0.3266, 0.4243], ["Si", 0.0976, 0.4519, 0.5211], ["Zn", 0.9173, 0.7342, 0.7088], ["O", 0.9037, 0.6111, 0.7898], ["Zn", 0.471, 0.0927, 0.0815], ["O", 0.8268, 0.8697, 0.6866], ["O", 0.2138, 0.4019, 0.558], ["O", 0.0677, 0.1825, 0.4264], ["O", 0.2866, 0.7513, 0.3422], ["Zn", 0.3459, 0.4136, 0.4574], ["Zn", 0.2861, 0.5156, 0.9409], ["O", 0.0402, 0.3967, 0.8488], ["O", 0.7015, 0.6401, 0.1785], ["Si", 0.6718, 0.7202, 0.08], ["O", 0.8725, 0.2686, 0.4369], ["O", 0.2204, 0.9096, 0.1983], ["Si", 0.1934, 0.9994, 0.2884], ["Si", 0.0335, 0.2508, 0.1234], ["O", 0.3064, 0.2983, 0.3574], ["O", 0.068, 0.0332, 0.2705], ["Si", 0.0753, 0.5396, 0.2965], ["O", 0.3614, 0.1955, 0.0825], ["O", 0.418, 0.5845, 0.9994], ["Si", 0.154, 0.329, 0.8465], ["Zn", 0.8942, 0.3583, 0.8947], ["O", 0.5878, 0.5192, 0.5169], ["O", 0.2784, 0.0736, 0.84], ["O", 0.4864, 0.1766, 0.342], ["Si", 0.4187, 0.1232, 0.5886], ["O", 0.7009, 0.0136, 0.2335], ["Si", 0.6891, 0.5114, 0.2051], ["O", 0.4047, 0.6264, 0.2135], ["Zn", 0.7905, 0.5834, 0.8916], ["O", 0.9934, 0.3899, 0.5681], ["O", 0.7791, 0.0783, 0.715], ["O", 0.068, 0.7866, 0.7153], ["O", 0.0017, 0.6289, 0.3584], ["O", 0.8733, 0.0955, 0.3208], ["Si", 0.3013, 0.8911, 0.0981], ["O", 0.3349, 0.1283, 0.484], ["Si", 0.7173, 0.9727, 0.11], ["O", 0.6117, 0.0206, 0.0417], ["O", 0.1484, 0.232, 0.7559], ["O", 0.781, 0.9245, 0.4115], ["Si", 0.2697, 0.2853, 0.0608], ["Si", 0.878, 0.9882, 0.7064], ["Si", 0.3108, 0.9513, 0.878], ["O", 0.7816, 0.4318, 0.5248], ["Si", 0.3119, 0.6282, 0.3056], ["O", 0.1718, 0.6129, 0.8975], ["Zn", 0.8451, 0.861, 0.5281], ["Si", 0.5197, 0.495, 0.6281], ["O", 0.1641, 0.2806, 0.155], ["O", 0.5337, 0.7449, 0.0828], ["O", 0.1796, 0.0477, 0.6538], ["O", 0.9608, 0.3439, 0.0616], ["O", 0.5385, 0.3688, 0.9103], ["O", 0.197, 0.5769, 0.2619], ["O", 0.3085, 0.797, 0.5435], ["O", 0.0152, 0.4958, 0.1916], ["O", 0.3501, 0.5653, 0.4156], ["O", 0.847, 0.2669, 0.6516], ["O", 0.4357, 0.3986, 0.5893], ["O", 0.2135, 0.9437, 0.4082], ["O", 0.0943, 0.4375, 0.3837], ["O", 0.4391, 0.0061, 0.6326], ["Si", 0.7563, 0.0329, 0.3513], ["O", 0.2575, 0.8709, 0.7847], ["Zn", 0.3417, 0.8986, 0.655], ["Zn", 0.1512, 0.2906, 0.3242], ["Zn", 0.0266, 0.56, 0.8722], ["O", 0.417, 0.9502, 0.1193], ["O", 0.7527, 0.4284, 0.8738], ["Zn", 0.5225, 0.8891, 0.007], ["Zn", 0.0744, 0.0831, 0.5402], ["O", 0.0871, 0.5801, 0.544], ["O", 0.53, 0.1837, 0.5527], ["O", 0.9111, 0.7191, 0.538], ["O", 0.5809, 0.4596, 0.1582], ["O", 0.3201, 0.4037, 0.0536], ["O", 0.7147, 0.8421, 0.1052], ["O", 0.3439, 0.1955, 0.678], ["O", 0.6831, 0.1204, 0.4169], ["O", 0.8028, 0.4526, 0.1605], ["Si", 0.7863, 0.2037, 0.7501], ["Si", 0.6722, 0.4446, 0.4479], ["O", 0.6, 0.4559, 0.7242], ["O", 0.4395, 0.928, 0.8855], ["Zn", 0.4893, 0.4352, 0.0381], ["O", 0.4472, 0.6001, 0.6596], ["Si", 0.8724, 0.3393, 0.548], ["O", 0.6995, 0.5021, 0.3365], ["Si", 0.0213, 0.6784, 0.4805], ["Si", 0.3538, 0.1746, 0.3638], ["Zn", 0.9191, 0.0847, 0.9399], ["Si", 0.6361, 0.3788, 0.8266], ["O", 0.7009, 0.6822, 0.9626], ["O", 0.9206, 0.5376, 0.9986], ["O", 0.9609, 0.9973, 0.8127], ["O", 0.1839, 0.2669, 0.9586], ["O", 0.2788, 0.1006, 0.2847], ["Si", 0.2368, 0.1359, 0.734], ["Zn", 0.3742, 0.6555, 0.5428], ["O", 0.3205, 0.7634, 0.0769], ["Zn", 0.9552, 0.0302, 0.1699], ["Si", 0.9494, 0.1944, 0.361], ["O", 0.2403, 0.9348, 0.9883]]}, "run_times": ["r²SCAN and HSE06 on the channel's crystal in our DFT code (8 atoms): 8 s on 16 vCPUs (Intel Xeon).", "melt, quench and vibrations of the glass with PET-MAD, 6 runs (122 atoms): 2,697 to 2,878 s each on 4 vCPUs (AMD EPYC).", "r²SCAN relaxation of the glass in our DFT code, 6 runs (122 atoms): 126 to 571 s each on 16 vCPUs (AMD EPYC).", "levels of the glass in our DFT code, once with HSE06 and twice with dielectric-dependent PBE0, 6 runs (122 atoms): 327 to 567 s each on 16 vCPUs (AMD EPYC, Intel Xeon).", "melt and quench of the insulator on the channel with PET-MAD, 10 runs (297 atoms): 1,307 to 3,585 s each on 16 vCPUs (AMD EPYC).", "r²SCAN relaxation of the stack in our DFT code, 10 runs (393 atoms): 208 to 593 s each on 16 vCPUs (Intel Xeon)."]}